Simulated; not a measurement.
{"formula": "NdP5O14", "space_group": "Pmna", "property": "band gap", "method": {"name": "HSE06, without phonons or spin–orbit coupling", "program": "our DFT code"}, "notes": ["Real 4f levels can lie within the gap, and absorb light below it.", "The remaining notes are on the crystal's structure and ground state.", "A measured crystal that otherwise matches it is reported with a distortion to a lower symmetry, which the calculated one lacks.", "Nd is calculated as trivalent, with its 4f electrons held in the core, so their moment and levels are left out. Its PAW file is pslibrary's, regenerated with an added f projector that was set by agreement with VASP."], "values": {"band_gap_eV": 7.51, "gap_type": "direct", "valence_top_at": "Γ", "conduction_bottom_at": "Γ", "least_direct_gap_eV": 7.51}, "structure": {"cell": {"a": 13.096, "b": 8.821, "c": 9.053}, "sites": [["Nd", "4h", 0, 0.223, 0.1903], ["P", "4e", 0.2042, 0, 0], ["P", "4f", 0.1743, 0.5, 0], ["P", "4h", 0, 0.1856, 0.754], ["P", "8i", 0.1642, 0.2638, 0.5504], ["O", "4h", 0, 0.0327, 0.6866], ["O", "4h", 0, 0.2097, 0.9152], ["O", "8i", 0.0938, 0.2854, 0.6886], ["O", "8i", 0.1129, 0.2736, 0.4069], ["O", "8i", 0.1197, 0.4187, 0.1184], ["O", "8i", 0.1507, 0.0872, 0.1155], ["O", "8i", 0.2172, 0.1091, 0.5865], ["O", "8i", 0.2462, 0.3876, 0.5828]], "relaxed_in": "r²SCAN", "starting_structure": "a measured one from the Crystallography Open Database"}, "ground_state": {"method": "r²SCAN", "program": "our DFT code", "energy_above_hull_meV_per_atom": 0, "band_gap_eV": 6.3, "magnetic_order_without_4f_moments": "none"}, "notes_on_the_results": {"on_the_method": {"known_error": "In our tests on 19 crystals other than halides to which it gave over 6 eV, HSE06 missed the measured gap, mostly an edge of absorption, by 0.65 eV on average, and was usually too narrow."}}, "run_times": {"this_property": ["Our DFT code, HSE06 single point with band energies (80 atoms, 4 k-points, bands at 4 k-points): 8.3 min on 32 vCPUs (Intel Xeon)."]}}